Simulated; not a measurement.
{"formula": "Mg14NiMnO16", "space_group": "Pmmm", "property": "lattice thermal conductivity", "of": {"temperature_K": 600}, "method": {"name": "the phonons' Boltzmann equation with three-phonon, four-phonon and isotope scattering but none by spins, and wave-like tunnelling between branches, on forces from r²SCAN+U", "program": "The DFT code, phono3py 4.13 and FourPhonon 1.3, with our own scripts for the force constants", "known_error": "In our test of r²SCAN near 300 K on 44 crystals that are bonded in three dimensions, it lay typically 13% above single crystals' measured values and 50% above polycrystals', and one in ten was off by a factor of 2. None of those was a metal or a magnet, or held hydrogen."}, "notes": ["The conductivity is a mean over directions, for the perfect lattice as it is at 0 K, whether or not that survives to this temperature.", "The force constants were fitted to the forces in 22 randomly displaced supercells, with Born charges found by perturbation theory with PBEsol+U, on the crystal as relaxed in that, with a U of 3.9 eV on Mn and 6.2 eV on Ni.", "The forces are those of the antiferromagnetic state that was calculated, at 0 K. Heat that the spins carry is left out, and so is their scattering of phonons. That scattering would lower the lattice's part, above all where the spins are disordered. In our test at 300 K, MnF₂, MnO and MnTe, and NiO and Fe₂O₃ with a U, came out at 0.7 to 1.4 times their measured conductivities, but Cr₂O₃ at 3.4 times.", "The strongest bonds set the cubic forces' share, which says little of a loosely held atom.", "The carriers' medians are weighted by the heat that each mode carries, and that of the free path needn't be the product of the other two. These medians follow whichever modes still carry the heat, so more scattering can raise them.", "Branches are counted from the lowest at each wavevector.", "The phonons' mesh has 225 wavevectors, and a listed mode's share of the heat is that of all its equivalent wavevectors together. The modes nearest Γ also stand for the longer waves that the mesh misses, so their shares, and those of the lowest frequencies, depend on the mesh.", "Tunnelling between branches is in the conductivity, and is left out of the shares of the heat and of the medians.", "This cell is nearly made up of copies of a smaller one, whose branches it folds together, so tunnelling's share isn't settled. In our test, on structures that a learned potential relaxed and with its forces, practically pure MgO, Si and AlN in cells of 16 to 64 atoms got 11 to 25% less conductivity than in their own cells, and up to 22% of it counted as tunnelling, against under 1%.", "The crystal is taken as perfectly ordered, and any mixing of its elements on one kind of site, as in a solid solution, would usually lower the conductivity, and greatly if their masses differ widely.", "An element's sites are numbered in the order in which the structure lists them.", "The heat capacity and the diffusivity too are the vibrations' alone.", "Wavevectors q are in the reciprocal axes of the conventional cell.", "The remaining notes are on the crystal's structure and ground state.", "In our tests on oxides, the gap in r²SCAN with a U missed measured ones by 0.5 eV on average, and was about as often too wide as too narrow.", "r²SCAN+U can choose the wrong magnetic order, or give one to a crystal that really has none."], "caution": "The crystal's structure or ground state is in some doubt; see the notes after the results.", "values": {"conductivity_W_per_m_K": 14, "conductivity_by_axis_W_per_m_K": {"a": 14, "b": 15, "c": 13}, "isotopically_pure_conductivity_W_per_m_K": 14, "conductivity_in_100_nm_grains_W_per_m_K": 8.0, "conductivity_by_axis_within_one_100_nm_grain_W_per_m_K": {"a": 8.4, "b": 8.2, "c": 7.4}, "frequency_below_which_heat_is_carried_in_100_nm_grains_cm-1": {"50%": 145, "90%": 386}, "percent_of_heat_by_the_lowest_three_branches_in_100_nm_grains": 50, "lattice_thermal_diffusivity_mm2_per_s": 3.4, "isochoric_heat_capacity_MJ_per_m3_K": 4.08, "heat_carriers": {"median_free_path_nm": 84, "median_speed_km_per_s": 5.9, "median_lifetime_ps": 15, "percent_of_heat_capacity_that_carries_half_the_heat": 0.22}, "frequency_below_which_heat_is_carried_cm-1": {"50%": 93, "90%": 320}, "percent_of_heat_by_frequency_cm-1": {"0 to 50": 21, "50 to 100": 31, "100 to 150": 22, "150 to 200": 7, "200 to 250": 4, "250 to 300": 4, "300 to 350": 5, "350 to 400": 2, "over 400": 5}, "percent_of_heat_by_branch": {"1": 20, "2": 43, "3": 9, "4": 4, "5": 2, "6": 1, "7 to 96": 21}, "modes_that_carry_the_most_heat": [{"branch": 2, "at": "q = (0, 1/5, 0)", "equivalent_wavevectors": 2, "frequency_cm-1": 48, "speed_km_per_s": 5.9, "lifetime_ps": 100, "percent_of_heat": 6.4}, {"branch": 2, "at": "q = (1/9, 0, 0)", "equivalent_wavevectors": 2, "frequency_cm-1": 53, "speed_km_per_s": 5.9, "lifetime_ps": 76, "percent_of_heat": 5.3}, {"branch": 1, "at": "q = (0, 1/5, 0)", "equivalent_wavevectors": 2, "frequency_cm-1": 48, "speed_km_per_s": 5.9, "lifetime_ps": 84, "percent_of_heat": 5.1}, {"branch": 2, "at": "q = (0, 1/5, 1/5)", "equivalent_wavevectors": 4, "frequency_cm-1": 68, "speed_km_per_s": 5.9, "lifetime_ps": 46, "percent_of_heat": 4.9}, {"branch": 1, "at": "q = (0, 0, 1/5)", "equivalent_wavevectors": 2, "frequency_cm-1": 47, "speed_km_per_s": 5.9, "lifetime_ps": 77, "percent_of_heat": 4.7}, {"branch": 2, "at": "q = (0, 0, 1/5)", "equivalent_wavevectors": 2, "frequency_cm-1": 48, "speed_km_per_s": 5.9, "lifetime_ps": 73, "percent_of_heat": 4.5}, {"branch": 2, "at": "q = (1/9, 0, 1/5)", "equivalent_wavevectors": 4, "frequency_cm-1": 71, "speed_km_per_s": 5.9, "lifetime_ps": 39, "percent_of_heat": 4.4}, {"branch": 1, "at": "q = (1/9, 0, 0)", "equivalent_wavevectors": 2, "frequency_cm-1": 53, "speed_km_per_s": 5.9, "lifetime_ps": 61, "percent_of_heat": 4.3}], "heat_capacity_weighted_anharmonic_linewidth_percent_of_frequency": 2.3, "cubic_forces_at_classical_thermal_displacements_percent_of_harmonic": 19, "four_phonon_percent_of_heat_carrying_phonons_scattering": 8, "tunnelling_percent_of_conductivity": null}, "structure": {"cell": {"a": 4.22, "b": 8.442, "c": 8.441}, "sites": [["Mg", "1a", 0, 0, 0], ["Mg", "1e", 0, 0.5, 0], ["Mg", "2o", 0.5, 0.2495, 0], ["Mg", "2p", 0.5, 0.2467, 0.5], ["Mg", "2s", 0.5, 0, 0.2511], ["Mg", "2t", 0.5, 0.5, 0.2481], ["Mg", "4u", 0, 0.2483, 0.2497], ["Ni", "1c", 0, 0, 0.5], ["Mn", "1g", 0, 0.5, 0.5], ["O", "1b", 0.5, 0, 0], ["O", "1d", 0.5, 0, 0.5], ["O", "1f", 0.5, 0.5, 0], ["O", "1h", 0.5, 0.5, 0.5], ["O", "2m", 0, 0.2488, 0], ["O", "2n", 0, 0.2444, 0.5], ["O", "2q", 0, 0, 0.248], ["O", "2r", 0, 0.5, 0.2431], ["O", "4v", 0.5, 0.25, 0.2508]], "relaxed_in": "r²SCAN+U (U = 2.4 eV on Ni and 1.7 eV on Mn)", "starting_structure": "a calculated one from the Materials Project"}, "ground_state": {"method": "r²SCAN+U", "program": "dft", "energy_above_hull_meV_per_atom": 7, "magnetic_order": "antiferromagnetic"}, "notes_on_the_results": {"notes": ["The conductivity would be 11% higher without four-phonon scattering, and unchanged in the relaxation-time approximation.", "Our own correction for the longest sound waves, which phono3py's mesh samples poorly, gives 18% of the conductivity.", "The grains' walls are taken to scatter every phonon. The conductivity in grains includes 1.7 W/(m K) of tunnelling, which was calculated again with the walls' scattering added to the modes' widths. The values by axis within one grain include tunnelling.", "Tunnelling isn't calculated again for the mean values without four-phonon scattering and with one isotope of each element, but is held at 1.7 W/(m K).", "By the fitted force constants, the lowest optical mode at Γ is 176 cm⁻¹, moving the atoms mostly along a, with 53% of its kinetic energy on Mn, 17% on Mg, 16% on O and 14% on Ni; and the lowest mode of the waves that double the cell, at q = (0, 0, 1/2), is 110 cm⁻¹, moving the atoms mostly along b, with 33% of its kinetic energy on Mg (12% on Mg4 and 11% on Mg7), 28% on O, 20% on Mn and 19% on Ni. A mode can be low because its atoms are heavy, so these shares needn't show which atom is held most loosely.", "A separate calculation of its harmonic spectrum, by frozen waves, found no imaginary mode at its own wavevectors.", "The remaining notes are on the crystal's structure and ground state.", "The lowest calculated mixture of competing phases rests on the fitted energy of Ni, with which that metal's compounds are usually off by 0.1 eV for each of its atoms, and seldom by over 0.3. Alloys and other metal-rich compounds of Ni are left out in r²SCAN+U, and one of them might lower the mixture."]}, "run_times": {"this_property": ["Drawing of randomly displaced supercells: 5 s on 4 vCPUs (Intel Xeon).", "r²SCAN+U single point, 26 runs (spin-polarised): from 35 s (256 atoms, 1 k-point) to 4.8 min (320 atoms, 4 k-points) on 16 vCPUs, summing to 47 min.", "PBEsol+U single point, 2 runs (64 atoms, spin-polarised): 13 s (3×3×3 k-mesh) and 23 s (96 k-points) on 16 vCPUs.", "PBEsol+U relaxation (64 atoms, 3×3×3 k-mesh, spin-polarised, 5 steps): 28 s on 16 vCPUs (Intel Xeon).", "PBEsol+U single point with band energies, 2 runs (64 atoms, 96 k-points, spin-polarised): 54 s (bands at 19 k-points) and 84 s (bands at 42 k-points) on 16 vCPUs (Intel Xeon).", "PBEsol+U DFPT permittivity and Born charges with their ground state (64 atoms, 36 k-points, further k-points of its own for the field's response, spin-polarised): 3.8 min on 16 vCPUs (Intel Xeon).", "phono3py and FourPhonon, phonon Boltzmann transport with three-phonon scattering and randomly sampled four-phonon processes, after a fit of force constants to given forces (32 atoms, 225 three-phonon q-points): 4.0 min on 16 vCPUs (AMD EPYC).", "Together these used 15 vCPU-hours."]}}